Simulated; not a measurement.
{"formula": "FeV2O5", "space_group": "Cmcm", "property": "a calculation that gave no result", "of": {"calculation": "the electrons' response", "settings": {"functional": "hse06"}}, "method": {"name": "the electrons' response in HSE06, for the crystal as relaxed in r²SCAN+U (U = 2.5 eV on Fe and 1 eV on V)", "program": "dft"}, "notes": ["The remaining notes are on the crystal's structure and ground state.", "In our tests on oxides, the gap in r²SCAN with a U missed measured ones by 0.5 eV on average, and was about as often too wide as too narrow.", "r²SCAN+U can choose the wrong magnetic order, or give one to a crystal that really has none."], "structure": {"cell": {"a": 3.667, "b": 9.763, "c": 10.008}, "sites": [["Fe", "4c", 0, 0.193, 0.25], ["V", "8f", 0, 0.1337, 0.5577], ["O", "4c", 0, 0.7681, 0.25], ["O", "8f", 0, 0.0488, 0.1133], ["O", "8f", 0, 0.3134, 0.067]], "relaxed_in": "r²SCAN+U (U = 2.5 eV on Fe and 1 eV on V)", "starting_structure": "a calculated one from the Open Quantum Materials Database"}, "ground_state": {"method": "r²SCAN+U", "program": "dft", "energy_above_hull_meV_per_atom": 25, "magnetic_order": "antiferromagnetic"}, "notes_on_the_results": {"notes": ["The electrons, or their response, did not reach self-consistency."]}, "run_times": {"this_calculation": ["HSE06 single point (32 atoms, 36 k-points, spin-polarised): 15 min on 16 vCPUs (Intel Xeon).", "HSE06 DFPT permittivity and Born charges with their ground state, stopped by an error, 2 runs (32 atoms, 36 k-points, spin-polarised): 66 min to 2.2 h each on 32 vCPUs (Intel Xeon).", "Together these used 108 vCPU-hours."]}}